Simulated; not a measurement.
{"formula": "Rb3TaTe2S2", "space_group": "Fmm2", "property": "Bader charges", "method": {"name": "r²SCAN+rVV10, with Bader's analysis of the density", "program": "our DFT code", "known_error": "In our tests on over 100 crystals, our DFT code's and VASP's mean charges of an element differed by 0.01 e in the median, and by about 0.3 e at most, in perchlorates, where our DFT code's match a calculation with all the electrons."}, "notes": ["A Bader charge is not an oxidation state: in a salt it's usually smaller, and in an alloy it also counts how the atoms share the space.", "Our own script averages the atoms' charges, and gives any maximum of the density on a bond between two like atoms of a non-metal or metalloid to those atoms.", "The values leave out spin–orbit coupling.", "The remaining notes are on the crystal's structure and ground state.", "The gap in r²SCAN+rVV10 is typically 20 to 30% too narrow, by our tests."], "structure": {"cell": {"a": 11.121, "b": 12.401, "c": 8.716}, "sites": [["Rb", "4a", 0, 0, 0], ["Rb", "8b", 0.25, 0.25, 0.108], ["Ta", "4a", 0, 0, 0.5262], ["Te", "8c", 0, 0.1777, 0.3562], ["S", "8d", 0.1641, 0, 0.6764]], "relaxed_in": "r²SCAN+rVV10", "starting_structure": "a calculated one from the Open Quantum Materials Database"}, "values": {"mean_charges_e": {"Rb": 0.81, "Ta": 1.82, "Te": -1.04, "S": -1.07}, "mean_basin_volumes_Å3": {"Rb": 30.3, "Ta": 16.8, "Te": 55.4, "S": 40.6}}, "ground_state": {"method": "r²SCAN+rVV10", "program": "our DFT code", "energy_above_hull_meV_per_atom": 26, "magnetic_order": "none"}, "run_times": {"this_property": ["Our DFT code, r²SCAN+rVV10 single point with Bader charges (8 atoms, 144 k-points): 69 s on 4 vCPUs (Intel Xeon)."]}}